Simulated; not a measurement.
{"formula": "HoCrO4", "space_group": "I4_1/a", "property": "relaxed structure and formation energy", "method": {"name": "r²SCAN+U (U = 1 eV on Cr)", "program": "our DFT code", "known_error": "On oxides and halides with a U in our tests, it missed measured formation enthalpies by 0.03 eV per atom and volumes by 1% on average. Its competing phases and elements may have used any of our builds. Put on one zero, their energies agreed within 0.13 meV per atom in nine of ten, but about one magnetic run in fifty ended in another state."}, "notes": ["A learned potential took the relaxation's first steps, and DFT finished it. No distortion of lower symmetry was looked for, except any that an order of spins or orbitals brings, so the crystal may be unstable against one.", "The hull is built from a list of measured and predicted phases of these elements, in the same method. Most of those were relaxed by a learned potential and then loosely by DFT, which in a few left the potential's cell as it was.", "The energies of the metals with a U, and of O₂, F₂ and Cl₂, each have a shift that is fitted to measured formation enthalpies.", "The formation energy is relative to hcp Ho (taken without spin, though weak 5d moments would lower that metal by about 20 meV per atom in r²SCAN with 4f frozen), Cr's fitted energy and O₂'s fitted energy.", "A real form can lie above another if it is made at high pressure or temperature. DFT can also misrank two forms, as r²SCAN puts rutile above anatase, and hcp Co above bcc.", "Ho is calculated as trivalent, with its 4f electrons held in the core, so their moment and levels are left out. Its PAW file is pslibrary's, regenerated with an added f projector that was set by agreement with VASP.", "Holding 4f in the core leaves false steps in formation energy from one lanthanide to the next. In our tests against measurement, and relative to La₂O₃, the sesquioxides in plain r²SCAN are bound too weakly by 0.4 eV for each Pr, 0.25 for Nd and 0.1 for Sm, and too strongly by up to 0.1 for Tb to Er and 0.2 for Tm. Gd's and Lu's, with 4f in the valence, are 0.15 and 0.2 too weak on that scale. The steps are smaller in alloys. The energy above the hull mostly cancels these steps. A frozen 4f shell overstates the lanthanides' contraction. In our r²SCAN tests against measured cells, insulators' volumes were typically 2% too large with Pr or Nd and 1 to 2% too small with Dy to Tm, against 0.5% too large with Y, La or Lu.", "r²SCAN+U can choose the wrong magnetic order, or give one to a crystal that really has none."], "caution": "Some of these results are doubtful; see the notes after them.", "structure": {"origin_choice": 2, "cell": {"a": 4.979, "c": 11.162}, "sites": [["Ho", "4a", 0, 0.25, 0.125], ["Cr", "4b", 0, 0.25, 0.625], ["O", "16f", 0.1444, -0.0079, 0.7028]], "relaxed_in": "r²SCAN+U (U = 1 eV on Cr)", "before_relaxation": {"source": "a measured one from the Crystallography Open Database", "space_group": "I4_1/a", "origin_choice": 2, "cell": {"a": 5.002, "c": 11.266}, "sites": [["Ho", "4a", 0, 0.25, 0.125], ["Cr", "4b", 0, 0.25, 0.625], ["O", "16f", 0.142, 0.0074, 0.7017]]}}, "values": {"formation_energy_eV_per_atom": -2.811, "energy_above_hull_meV_per_atom": 10, "band_gap_eV": 0.5, "gap_is_direct": false, "least_direct_gap_eV": 0.88, "density_g_per_cm3": 6.74, "volume_Å3_per_atom": 11.53, "magnetic_order_without_4f_moments": "antiferromagnetic", "kind_of_order_is_decided_in_this_method": false, "net_moment_without_4f_moments_μB_per_formula_unit": 0.0, "dimensions_of_bonding": 3, "is_polar": false, "nearest_neighbours_Å": {"Cr–O": 1.71, "Ho–O": 2.31}, "neighbours": {"Ho": "8 O (4 at 2.31 and 4 at 2.38 Å) [HoO₈ triangular dodecahedron]", "Cr": "4 O at 1.71 Å [CrO₄ tetrahedron, angles 105 to 119°]", "O": "1 Cr at 1.71 Å and 2 Ho at 2.31 and 2.38 Å"}, "shortest_distances_of_other_pairs_Å": {"Ho–Cr": 3.52, "Ho–Ho": 3.74, "Cr–Cr": 3.74}, "lowest_mixture_of_other_formulas": [{"formula": "Ho2Cr3O12", "space_group": "Fddd", "share_of_atoms": 0.472, "formation_energy_eV_per_atom": -2.417, "structure_is_by_analogy": true}, {"formula": "HoCrO3", "space_group": "Pnma", "share_of_atoms": 0.278, "formation_energy_eV_per_atom": -3.269, "structure_is_from": "the Materials Project"}, {"formula": "Ho2CrO6", "space_group": "P2_1/m", "share_of_atoms": 0.25, "formation_energy_eV_per_atom": -3.059, "structure_is_from": "our own calculations"}], "energy_above_that_mixture_meV_per_atom": 4}, "measured": ["Measured at an unlisted temperature: a = 5.002 Å and c = 11.266 Å (Climent-Pascual et al., Solid State Sciences 9, 574, 2007; COD 1528417). The relaxed volume is 1.8% smaller. In the measured cell, the relaxed fractional coordinates put every atom within 0.08 Å of its measured place. One Cr atom's 4 nearest O in the measured crystal lie at a mean of 1.65 Å, and in the relaxed one the same atoms lie at a mean of 1.71 Å. Either the calculation or the measurement may be at fault, since published coordinates are often much less sure than the cell.", "The measured magnetic order is antiferromagnetic, by magnetic susceptibility, at low temperature (quoted by Palacios et al., Journal of Solid State Chemistry, 2022). The calculation holds the 4f electrons of Ho in the core, and so leaves out their moments.", "The measured Néel temperature is 24.8 K, by heat capacity, on a powder (Palacios et al., Journal of Solid State Chemistry, 2022). The calculation holds the 4f electrons of Ho in the core, and so leaves out their moments.", "A real order can be non-collinear, or repeat over a longer distance than any of the few arrangements that are calculated.", "Measured: volume 11.74 Å³/atom (diffraction)."], "notes_on_the_results": {"notes": ["Through its 8 O, Ho shares edges with 4 Ho, and corners with 8 Cr. Through its 4 O, Cr shares corners with 8 Ho.", "The crystal lies 10 meV per atom above another structure of this formula, a measured one (COD 1008139) in space group I4_1/amd. That structure has a formation energy of −2.821 eV per atom and 13.0 Å³ per atom, and is listed with 12 atoms in its primitive cell. On its own mesh of k-points, that structure's gap is 0.4 eV in r²SCAN+U (a full calculation may find another magnetic order, and a gap that differs by about 1 eV).", "The relaxed crystal is itself among the listed phases, one from the Materials Project, and the Materials Project or the COD lists a sample in its space group.", "The magnetic order is undecided, since the lowest states are too close to rank with confidence.", "The gap depends on the order: in r²SCAN+U and on the same k-points, another state, with a net moment of 1.0 μB per formula unit, has a gap that is 0.29 eV narrower.", "Occupations of the d shells' natural orbitals, out of 1 for each spin, with U = 1 eV on Cr: Cr, majority 0.97, 0.45, 0.42, 0.38 × 2 and minority 0.39, 0.35 × 2, 0.33, 0.23.", "The electrons with a U may settle in several states, and this is the lowest that a search found in this cell.", "The band gap is indirect, from a point near k = (0.47, 0.08, 0.02) to the zone-boundary point k = (0, 0, 1). The least direct gap lies at Γ. Here k is in the reciprocal axes of the conventional cell.", "In our tests on oxides of tetravalent or pentavalent Cr, so narrow a gap in r²SCAN with a U was typically a quarter of HSE06's. So it may be several times too narrow, though the only one that we could set against measurement was too wide."]}, "run_times": {"relaxation_and_ground_state": ["Our DFT code, r²SCAN+U single point, 12 runs (12 atoms): from 7 s (75 k-points, spin-polarised) to 37 s (288 k-points, spin-polarised) on 4 vCPUs (AMD EPYC), summing to 3.0 min.", "Our DFT code, r²SCAN+U single point, 7 runs (24 atoms, spin-polarised, light settings): from 12 s (64 k-points) to 28 s (128 k-points) on 16 vCPUs (AMD EPYC), summing to 2.2 min.", "Our DFT code, r²SCAN+U search for the lowest filling of the orbitals, 2 runs (12 atoms, 16 k-points, spin-polarised, light settings): 7 to 28 s each on 4 vCPUs (AMD EPYC).", "Our DFT code, r²SCAN+U relaxation (12 atoms, 128 k-points, spin-polarised, 6 steps): 11 s on 16 vCPUs (AMD EPYC).", "Our DFT code, r²SCAN+U single point with band energies, 2 runs (12 atoms, 288 k-points, spin-polarised): 17 s (bands at 24 k-points) and 19 s (bands at 143 k-points) on 16 vCPUs (AMD EPYC).", "Together these used 61 vCPU-minutes."]}}